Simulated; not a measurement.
{"formula": "Sr2TiNbO6", "space_group": "C2/m", "property": "relaxed structure and formation energy", "method": {"name": "r²SCAN+U (U = 1.4 eV on Ti)", "program": "dft", "known_error": "On oxides and halides with a U in our tests, it missed measured formation enthalpies by 0.03 eV per atom and volumes by 1% on average. Its competing phases and elements may have used any of our builds. Put on one zero, their energies agreed within 0.13 meV per atom in nine of ten, but about one magnetic run in fifty ended in another state."}, "notes": ["A learned potential took the relaxation's first steps, and DFT finished it. No distortion of lower symmetry was looked for, except any that an order of spins or orbitals brings, so the crystal may be unstable against one.", "The hull is built from a list of measured and predicted phases of these elements, in the same method. Most of those were relaxed by a learned potential and then loosely by DFT, which in a few left the potential's cell as it was.", "The energies of the metals with a U, and of O₂, F₂ and Cl₂, each have a shift that is fitted to measured formation enthalpies.", "The states at the Fermi level are averaged over about 0.1 eV.", "A label such as O1 counts that element's sites, in the structure's order.", "The formation energy is relative to fcc Sr (ferromagnetic in r²SCAN, unlike the real metal; the moments lower that metal by about 8 meV per Sr atom), Ti's fitted energy, bcc Nb and O₂'s fitted energy.", "Our list of phases has no other structure of this formula, so none was compared.", "r²SCAN+U can choose the wrong magnetic order, or give one to a crystal that really has none."], "caution": "Some of these results are doubtful; see the notes after them.", "values": {"formation_energy_eV_per_atom": -3.336, "energy_above_hull_meV_per_atom": 0, "band_gap_eV": 0.0, "states_at_fermi_level_per_eV_per_atom": 0.23, "unenhanced_sommerfeld_coefficient_mJ_per_K2_per_mol_of_atoms": 0.54, "density_g_per_cm3": 5.46, "volume_Å3_per_atom": 12.53, "magnetic_order": "ferromagnetic", "kind_of_order_is_decided_in_this_method": false, "net_moment_μB_per_formula_unit": 0.47, "dimensions_of_bonding": 3, "is_polar": false, "nearest_neighbours_Å": {"Ti–O": 1.98, "Nb–O": 2.0, "Sr–O": 2.62}, "neighbours": {"Sr": "12 O at 2.62 to 3.01 Å [SrO₁₂ cuboctahedron]", "Ti": "6 O at 1.98 Å [TiO₆ octahedron]", "Nb": "6 O (2 at 2.00 and 4 at 2.01 Å) [NbO₆ octahedron]", "O1": "1 Ti at 1.98 Å, 1 Nb at 2.00 Å (Ti–O–Nb 168°) and 4 Sr (1 at 2.62, 2 at 2.82 and 1 at 3.01 Å)", "O2": "1 Ti at 1.98 Å, 1 Nb at 2.01 Å (Ti–O–Nb 172°) and 4 Sr (2 at 2.70, 1 at 2.91 and 1 at 2.92 Å)"}, "shortest_distances_of_other_pairs_Å": {"Sr–Ti": 3.44, "Sr–Nb": 3.44, "Sr–Sr": 3.96, "Ti–Nb": 3.96}, "lowest_mixture_of_other_formulas": [{"formula": "Sr3Ti2NbO9", "space_group": "P-3m1", "share_of_atoms": 0.5, "formation_energy_eV_per_atom": -3.38, "structure_is_from": "Alexandria"}, {"formula": "Sr3TiNb2O9", "space_group": "P-3m1", "share_of_atoms": 0.5, "formation_energy_eV_per_atom": -3.283, "structure_is_from": "Alexandria"}], "energy_above_that_mixture_meV_per_atom": -5}, "structure": {"cell": {"a": 9.722, "b": 5.615, "c": 5.631, "beta": 125.38}, "sites": [["Sr", "4i", 0.2501, 0, 0.7513], ["Ti", "2a", 0, 0, 0], ["Nb", "2d", 0, 0.5, 0.5], ["O", "4i", 0.2485, 0, 0.2842], ["O", "8j", 0.0182, 0.2485, 0.7698]], "relaxed_in": "r²SCAN+U (U = 1.4 eV on Ti)", "before_relaxation": {"source": "a calculated one from the Alexandria database", "space_group": "C2/m", "cell": {"a": 9.82, "b": 5.674, "c": 5.693, "beta": 125.38}, "sites": [["Sr", "4i", 0.2502, 0, 0.7522], ["Ti", "2a", 0, 0, 0], ["Nb", "2d", 0, 0.5, 0.5], ["O", "4i", 0.2478, 0, 0.29], ["O", "8j", 0.0218, 0.2476, 0.7742]]}}, "notes_on_the_results": {"notes": ["Through its 12 O, Sr shares faces with 6 Sr, 4 Ti and 4 Nb, and corners with 12 Sr. Through its 6 O, Ti shares faces with 8 Sr, and corners with 6 Nb. Through its 6 O, Nb shares faces with 8 Sr, and corners with 6 Ti.", "The relaxed crystal is itself among the listed phases, one from Alexandria.", "The magnetic order is undecided, since the lowest states are too close to rank with confidence.", "Occupations of the d shells' natural orbitals, out of 1 for each spin, with U = 1.4 eV on Ti: Ti, majority 0.28 × 2, 0.27, 0.25 × 2 and minority 0.25 × 2, 0.18, 0.17 × 2.", "The electrons with a U may settle in several states, and this is the lowest that a search found in this cell.", "Its electrons could fill whole bands, but these overlap the next by at least 1.60 eV.", "The crystal comes out as a metal with its U, which suits insulators: a U favours moments, and an order of charges or orbitals that would open a gap can be missed."]}, "run_times": {"relaxation_and_ground_state": ["The learned potential PET-MAD, first guess at the structure, which DFT may not use (10 atoms): 12 s on 4 vCPUs (Intel Xeon).", "r²SCAN+U single point, 7 runs (10 atoms): from 10 s to 35 s (both of those: 48 k-points, spin-polarised, light settings) on 4 vCPUs (AMD EPYC), summing to 2.0 min.", "r²SCAN+U single point, 9 runs: from 13 s (20 atoms, 108 k-points, spin-polarised, light settings) to 22 s (10 atoms, 9×9×9 k-mesh, spin-polarised) on 16 vCPUs (AMD EPYC), summing to 2.4 min.", "r²SCAN+U search for the lowest filling of the orbitals, 2 runs (10 atoms, 3×3×3 k-mesh, spin-polarised, light settings): 12 to 87 s each on 4 vCPUs (AMD EPYC).", "r²SCAN+U relaxation, 2 runs (10 atoms, 300 k-points, spin-polarised, 5 steps): 22 to 23 s each on 16 vCPUs (AMD EPYC).", "r²SCAN+U single point with band energies (10 atoms, 9×9×9 k-mesh, bands at 476 k-points, spin-polarised): 44 s on 16 vCPUs (AMD EPYC).", "Together these used 78 vCPU-minutes."]}}